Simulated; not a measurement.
{"step": "CH3NCH2* → CH3NCH* + H*", "face": "β-Mo₂N(001)", "about": "Part of a network of reactions for the thermal atomic layer deposition of Mo2N on itself. The slab was cut from the crystal at rev-vdW-DF2's lattice (a = 4.244, c = 7.987 Å), and is 10.3 Å thick, with its lowest 67% of atoms held and Mo and N outermost. In rev-vdW-DF2 it had the lowest surface energy of 12 endings with the film's own formula, of 8 low-index faces that aren't polar, each in its smallest cell. In rev-vdW-DF2's tests of this slab with Cl, CO and an adatom, a finer k-mesh than the energies' moved an energy of adsorption by up to 0.03 eV (1.3%), a wider cell (where the site was the same) by 0.01 eV (0.4%), and more held layers by 0.01 eV (0.6%), where the percentages are of those energies' mean size. In rev-vdW-DF2 3.5% of the bulk crystal's phonon modes are imaginary, down to 125i cm⁻¹, so it may distort, though this slab didn't. By that functional's static energies this ending would take up more N wherever the film is stable, so a lone fragment here binds to a face that would probably be partly covered. Vibrations are taken on a rigid slab, so by the reduced mass the stretch of a bond to one of its N, other than H's, can be a quarter or more too low. The film is taken to be this form of the crystal, though it may grow in another, or be amorphous.", "method": "Plane-wave PAW DFT in our DFT code. rev-vdW-DF2 made the structures and vibrations, from starts that learned potentials proposed, and r²SCAN+rVV10, optB88-vdW and RPBE are single points on those structures. optB88-vdW is close kin to rev-vdW-DF2, so their agreement shows little, and RPBE has no dispersion, so it binds large fragments too weakly. A star marks what is adsorbed. Each fragment is alone in its cell on a clean face, where a film that grows is crowded and rough. Energies are electronic, with no zero-point energy unless they say so. The slab is Mo72N36, with its lowest 72 atoms held, in a cell of 1.08 nm² by 27.5 Å, with a dipole correction. Its k-mesh is 2×2 shifted for structures and 3×3 shifted for energies, which are extrapolated from a Gaussian smearing of 0.2 eV. Each energy had a search for lower electronic states. rev-vdW-DF2's also tested for a magnet, and the other methods have spin only where it found one. Wavenumbers are with the slab held still, so by the reduced mass the stretch of a bond to one of its atoms is too low, by up to about half where that atom is much the lighter. Reactants and products are each at their lowest found, and apart, from runs that aren't among those timed here. Free molecules and solids were relaxed in rev-vdW-DF2 too, in cells and meshes of their own, and each method has one cutoff for them and the slab. Atoms count as bonded within 1.22 times the sum of their covalent radii plus 0.1 Å, and hollows of different stacking aren't told apart.", "search": "The learned potential PET-MAD began 18 scans and 40 guesses with the bonds half made, and refined the lowest, which it also tried at 24 other places. Another learned potential climbed from 32 copies of the lowest tops. DFT tried 1 of the lowest paths, and a lower one may exist. Moves between sites and conformers are taken to be faster than the step. One calculator jumped between all these structures, which is the likely cause of any warning on its trajectory's energy.", "known_errors": ["Against 15 barriers of small molecules on Ru, Rh, Ir and NiAl, derived from measurements (three are those of functionals that match molecular beams, one of them RPBE), the mean absolute error was 0.41 eV (46% of the mean size) in rev-vdW-DF2, 0.50 (55%) in r²SCAN+rVV10, 0.35 (39%) in optB88-vdW and 0.16 (18%) in RPBE. On average rev-vdW-DF2 put the 7 from the gas 0.56 eV (77%) too low, the 5 splittings on the surface 0.29 eV (31%) too low and the 3 recombinations 0.28 eV (22%) too high. In rev-vdW-DF2, 29 differences between them of over 0.2 eV (0.87 on average) were 58% off, and 86% had the right sign. So rev-vdW-DF2 missed our pass mark (0.2 eV and 25%, with differences under 50% off and 85% right in sign). RPBE met it. Trends between faces are barely tested. No measured case had a halogen, a precursor or a large ligand, or was on Mo or a silicide.", "A random 162 steps were searched again on PET-MAD alone, about three times as hard and from another seed. In rev-vdW-DF2 its top was over 0.1 eV lower (about 14% of a typical barrier) in 24, and that much higher in 11. Only 10 of the lower ones were converged saddles that lead to the products, and those were at most 0.5 eV lower.", "As a test of the program alone, VASP made r²SCAN+rVV10 single points on the same structures for 1099 steps of smaller fragments without spin. Its barriers differed from our DFT code's by a mean 0.004 eV (0.6% of their mean size), and by at most 0.03."], "outcome": "The top is a saddle that was converged on DFT's forces, with a negative curvature along its mode. DFT relaxations from its two sides gave the structures before and after it. Those could stop at 0.05 eV/Å, so either may be a shelf and no true minimum.", "top_above_the_reactants_eV": {"rev-vdW-DF2": 0.37, "r²SCAN+rVV10": 0.39, "optB88-vdW": 0.38, "RPBE": 0.38, "range": "0.02 eV, 5% of their mean size (0.02 eV without RPBE)"}, "top_above_the_free_molecule_eV": {"rev-vdW-DF2": -2.13, "r²SCAN+rVV10": -2.28, "optB88-vdW": -2.06, "RPBE": -0.9, "range": "1.38 eV, 75% of their mean size (0.22 eV without RPBE)", "signs": "agree"}, "reaction_energy_eV": {"rev-vdW-DF2": -0.07, "r²SCAN+rVV10": -0.01, "optB88-vdW": -0.01, "RPBE": 0.0, "range": "0.07 eV, of values near zero (0.06 eV without RPBE)", "signs": "too near zero to tell"}, "rates": {"about": "By transition-state theory, at kT/h over the highest in free energy of the top and the two sides, with no tunnelling, diffusion or count of equivalent paths. Where two fragments meet, a constant is per site, and is to be multiplied by both coverages. The adsorbate's atoms vibrate harmonically on a rigid slab, with imaginary modes and those under 50 cm⁻¹ raised to that, which understates the entropy of what is loosely bound.", "°C": [200, 300, 400], "forward": {"rev-vdW-DF2_zero_point_change_to_the_top_eV": -0.1, "rev-vdW-DF2_prefactor_over_the_top_at_300_°C_per_s": "9.4e+12", "log10_rate_constant_per_s": {"rev-vdW-DF2": [10.1, 10.6, 11.0], "r²SCAN+rVV10": [9.8, 10.4, 10.8], "optB88-vdW": [9.9, 10.5, 10.9], "RPBE": [9.9, 10.5, 10.9], "range": [0.3, 0.2, 0.2], "range_without_RPBE": [0.3, 0.2, 0.2]}}, "backward": {"rev-vdW-DF2_zero_point_change_to_the_top_eV": 0.06, "rev-vdW-DF2_prefactor_over_the_top_at_300_°C_per_s": "6.6e+12", "log10_rate_constant_per_s": {"rev-vdW-DF2": [7.6, 8.5, 9.1], "r²SCAN+rVV10": [7.9, 8.7, 9.3], "optB88-vdW": [8.0, 8.9, 9.4], "RPBE": [8.1, 8.9, 9.5], "range": [0.5, 0.4, 0.4], "range_without_RPBE": [0.4, 0.4, 0.3]}}, "from_the_gas": {"about": "Of an ideal gas that is trapped at every collision, and then either leaves or takes this step, on 15 sites a nm².", "collisions_per_site_and_s_at_10_Pa": [12000.0, 11000.0, 10000.0], "log10_chance_per_collision": {"rev-vdW-DF2": [0.0, 0.0, 0.0], "r²SCAN+rVV10": [0.0, 0.0, 0.0], "optB88-vdW": [0.0, 0.0, 0.0], "RPBE": [0.0, 0.0, 0.0], "range": [0.0, 0.0, 0.0], "range_without_RPBE": [0.0, 0.0, 0.0]}}}, "in_rev-vdW-DF2": {"apart": {"CH3NCH2*": "C to 2 Mo; H to 1 Mo; N to 2 Mo", "CH3NCH*": "C to 2 Mo; N to 2 Mo", "H*": "H to 4 Mo"}, "along_the_path": {"before": {"eV_against_the_top_on_the_structures_mesh": -0.37, "parting_C1–H2_Å": 1.16, "bonded": "C to 2 Mo; H to 1 Mo; N to 2 Mo"}, "top": {"eV_against_the_top_on_the_structures_mesh": 0.0, "parting_C1–H2_Å": 1.74, "bonded": "C to 2 Mo; H to 1 Mo; N to 2 Mo"}, "after": {"eV_against_the_top_on_the_structures_mesh": -0.14, "parting_C1–H2_Å": 2.52, "bonded": "C to 2 Mo; H to 1 Mo; N to 2 Mo"}}, "at_the_top": {"bonds_to_the_slab_Å": {"C1–Mo(s)": [2.16, 2.36], "H2–Mo(s)": [1.75], "N4–Mo(s)": [2.19, 2.22]}, "own_bonds_Å": {"C1–H3": 1.11, "C1–N4": 1.41, "N4–C5": 1.47, "C5–H6": 1.1, "C5–H7": 1.1, "C5–H8": 1.1}, "bader_charge_e": -1.0, "bader_charges_e": {"C1": -0.03, "H2": -0.21, "H3": 0.02, "N4": -1.13, "C5": 0.32, "H6": 0.01, "H7": 0.01, "H8": 0.02}, "work_function_eV": {"clean": 4.15, "with_it": 3.92}, "d_band_centre_of_the_bonded_atoms_when_clean_eV": -0.3, "largest_move_of_a_slab_atom_Å": 0.14, "wavenumbers_cm-1": "645i 124 179 220 265 281 339 438 546 717 878 941 1081 1084 1169 1228 1387 1430 1433 1696 2871 2899 2952 3022", "structure_Å": "C1 0.00 0.00 1.26; H2 -0.86 -1.49 1.48; H3 -0.47 0.22 2.25; N4 1.40 -0.11 1.32; C5 2.01 -0.15 2.66; H6 1.73 0.75 3.24; H7 1.67 -1.04 3.21; H8 3.10 -0.18 2.57; Mo(s) -0.90 -1.55 -0.27; Mo(s) -0.86 1.30 -0.23; Mo(s) 2.02 1.28 -0.29; Mo(s) 2.01 -1.53 -0.23"}}, "notes": ["No barrier was sought between the gas and its adsorbed state."], "run_times": ["a search for a fragment's poses with the learned potential PET-MAD (116 atoms): 617 s on 16 vCPUs (AMD EPYC).", "a search for a step's saddles with the learned potential PET-MAD (116 atoms): 1,036 s on 16 vCPUs (Intel Xeon).", "rev-vdW-DF2 search for a saddle and its ends in our DFT code, with the learned potential PET-MAD choosing the steps (116 atoms): 600 s on 16 vCPUs (Intel Xeon).", "rev-vdW-DF2 relaxation of a slab in our DFT code (108 atoms): 56 s on 16 vCPUs (AMD EPYC).", "rev-vdW-DF2 single point on a slab in our DFT code, with a search for lower electronic states, 3 runs (108 to 116 atoms): 31 to 1,937 s each on 16 vCPUs (AMD EPYC, Intel Xeon).", "r²SCAN+rVV10 single point on a slab in our DFT code, with a search for lower electronic states, 2 runs (108 to 116 atoms): 227 to 237 s each on 16 vCPUs (AMD EPYC).", "optB88-vdW single point on a slab in our DFT code, with a search for lower electronic states, 2 runs (108 to 116 atoms): 95 to 113 s each on 16 vCPUs (Intel Xeon).", "RPBE single point on a slab in our DFT code, with a search for lower electronic states, 2 runs (108 to 116 atoms): 93 to 122 s each on 16 vCPUs (AMD EPYC, Intel Xeon).", "searches for saddles and their ends with a learned potential, and not DFT (116 atoms): 22 s on one shared H100.", "rev-vdW-DF2 force constants of an adsorbate by finite differences in our DFT code, 2 runs (116 atoms): 1,021 to 1,424 s each on 16 vCPUs (Intel Xeon)."]}